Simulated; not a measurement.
{"formula": "CmFeAsO", "space_group": "P4/nmm", "property": "refractive index and optical absorption", "method": {"name": "r²SCAN by independent particles, moved to HSE06's gap, without excitons, local fields, phonons or spin–orbit coupling", "program": "dft", "known_error": "We have no test on magnets, and in our tests on 54 other crystals with direct gaps over 1.2 eV, it missed the refractive index measured below the gap by 3% on average."}, "notes": ["HSE06 can hold up moments and open a false gap in a compound that is really a metal, as many with one d electron or a mixed valence are.", "The onsets share the error of HSE06's gap. We have no test on such magnets, and in our tests on four magnetic dioxides of actinides HSE06 missed the measured gap by 0.3 eV on average.", "The remaining notes are on the crystal's structure and ground state.", "Nearly all the compounds of Cm from which the hull is built are copies of like elements' compounds, so a missing competing phase is likelier than usual.", "In square sheets of Fe in tetrahedra, r²SCAN gives moments that are too large, and often a gap. Real crystals with such sheets are mostly metals, with smaller moments or, as in FeSe and LiFeAs, no magnetic order.", "r²SCAN can choose the wrong magnetic order, or give one to a crystal that really has none."], "caution": "Some of these results are doubtful; see the notes after them.", "values": {"refractive_index_at_long_wavelengths": 3.41, "electronic_permittivity": 11.6, "refractive_index_at_589_nm": 4.43, "refractive_index_at_589_nm_by_polarisation": {"across c": 4.87, "along c": 3.38}, "birefringence_at_long_wavelengths": 0.739, "birefringence_at_589_nm": 1.756, "abbe_number": null, "onset_of_direct_absorption_at_1_per_μm_eV": 1.09, "onset_above_band_gap_eV": 0.03, "onset_of_direct_absorption_at_10_per_μm_eV": 1.69, "direct_absorption_at_589_nm_per_μm": 13, "efficiency_of_an_ideal_solar_cell_0.5_μm_thick_by_direct_absorption_percent": 30.8}, "structure": {"origin_choice": 2, "cell": {"a": 3.958, "c": 8.677}, "sites": [["Cm", "2c", 0.25, 0.25, 0.362], ["Fe", "2a", 0.75, 0.25, 0], ["As", "2c", 0.25, 0.25, 0.8366], ["O", "2b", 0.75, 0.25, 0.5]], "relaxed_in": "r²SCAN", "starting_structure": "a guess, made by putting other elements into another crystal's structure, with its cell estimated from like compounds, by learned potentials and a fit to DFT's volumes"}, "ground_state": {"method": "r²SCAN", "program": "dft", "energy_above_hull_meV_per_atom": 0, "magnetic_order": "antiferromagnetic"}, "notes_on_the_results": {"notes": ["Every transition is moved up by 0.74 eV, which makes the least direct gap 1.09 eV, as in HSE06. The band gap in HSE06 is 1.06 eV, and without phonons nothing is absorbed between the two.", "The transition across r²SCAN's least direct gap is weak: its Kane energy 2|p|²/m is 0.20 eV, as a mean over polarisations (0.31 across c and 0.00 along c). The first transition at that point whose mean Kane energy is 1 eV or more lies 1.38 eV higher.", "Some polarisation reaches 1 per μm at 1.09 eV, and at 1.76 eV all of them do, a spread of 0.67 eV. By axis, it is first reached at 1.09 eV across c and 1.76 eV along c.", "Up to 8 eV, the mean ε₂, smoothed by 0.1 eV, has peaks of 3.8 at 1.7 eV, 15 at 2.4 eV, 8.5 at 3.9 eV and 8.5 at 5.9 eV.", "Light of 589 nm lies above the direct gap, so the index there is the real part of a complex one, which we haven't tested and which can change fast with the wavelength. The mean index doesn't rise from 656 nm to 486, where it is 3.91 and 3.55, so it has no Abbe number.", "Sunlight (AM1.5G) offers 45.2 mA/cm² above the band gap of 1.06 eV, of which a film 500 nm thick on a mirror, with no reflection at its front, absorbs 43.6. With only the radiative loss of a perfect absorber with that gap, a film's efficiency would be 30.8%. That is as uncertain as the absorption near the edge.", "The shift exceeds the gap that it corrects, so the strength of the absorption near the edge is uncertain. Where that absorption is strong, the index is uncertain too, even at long wavelengths. In a magnet one shift for all transitions is crude, and those within an ion's own shell, which colour many such crystals, are missing. Its magnetic order, with its orbitals, has less symmetry than the given structure, and so adds to any difference between polarisations. Domains, or warmth, would average that part out. If p, d or f levels of Cm form a band edge, spin–orbit coupling mixes them, which can brighten a weak or forbidden transition, though not one that parity forbids, and can shrink the spread between polarisations. r²SCAN misplaces the f levels of Cm, so the transitions from or to them are unreliable.", "The order of its spins splits polarisations that the given structure makes alike, so the spread of the onsets is unsure, and the birefringence may owe something to that order.", "The remaining notes are on the crystal's structure and ground state.", "In its magnetic order, a distortion strains the crystal by up to 1.1%, which is averaged out in the structure that is given."]}, "run_times": {"this_property": ["HSE06 single point with band energies (16 atoms, 24 k-points, bands at 4 k-points, spin-polarised): 3.1 min on 16 vCPUs (AMD EPYC).", "r²SCAN single point with independent-particle optics, 2 runs (16 atoms, 150 k-points, spin-polarised): 74 s (1 k-point for the optics, 88 empty bands) and 25 min (123 empty bands, k·p interpolation between the k-points) on 16 vCPUs (Intel Xeon).", "Together these used 7.8 vCPU-hours."]}}